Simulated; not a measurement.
{"formula": "La4InGe2", "space_group": "I-42d", "property": "magnetic ground state among collinear orders", "method": {"name": "r²SCAN", "program": "dft", "known_error": "On metals with no moment on V to Ni or in an f shell in our tests, it told rightly whether a magnet has a net moment or is an antiferromagnet in 4 of 7, gave moments to 7 of 18 that have no magnetic order, and made weak magnets' moments several times too large. Its competing phases and elements may have used any of our builds. Put on one zero, their energies agreed within 0.13 meV per atom in nine of ten, but about one magnetic run in fifty ended in another state."}, "values": {"magnetic_order": "none", "kind_of_order_is_decided_in_this_method": true, "net_moment_μB_per_formula_unit": 0.0}, "structure": {"cell": {"a": 9.505, "c": 9.551}, "sites": [["La", "16e", 0.0713, 0.1747, 0.314], ["In", "4a", 0, 0, 0], ["Ge", "8d", 0.3724, 0.25, 0.125]], "relaxed_in": "r²SCAN", "starting_structure": "a calculated one from the Alexandria database"}, "ground_state": {"method": "r²SCAN", "program": "dft", "energy_above_hull_meV_per_atom": 72}, "notes_on_the_results": {"notes": ["No lower state came from starting with parallel or opposed spins. The first, coarse run had moments, which died in the relaxation."]}}